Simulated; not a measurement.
{"formula": "CdSnP2", "space_group": "I-42d", "property": "a calculation that gave no result", "of": {"calculation": "a search for hops in a learned potential", "settings": {"ion": "P", "by": "interstitial"}}, "method": {"name": "a search for hops in a learned potential, for the crystal as relaxed in r²SCAN+rVV10", "program": "UPET 0.3.1, and the DFT code"}, "caution": "The crystal's structure or ground state is in some doubt; see the notes after the results.", "structure": {"cell": {"a": 5.91, "c": 11.553}, "sites": [["Cd", "4a", 0, 0, 0], ["Sn", "4b", 0, 0, 0.5], ["P", "8d", 0.2571, 0.25, 0.125]], "relaxed_in": "r²SCAN+rVV10", "starting_structure": "a calculated one from the Materials Project"}, "ground_state": {"method": "r²SCAN+rVV10", "program": "dft", "energy_above_hull_meV_per_atom": 0, "magnetic_order": "none"}, "notes_on_the_results": {"notes": ["No barrier is given for interstitial P, since the search in the learned potential failed to reach the saddle of a hop that may decide the barrier, and a second search, in PET-OMat, gave no sound path either. So DFT had no sound path to calculate. The search ran in the learned potential PET-MAD, in a supercell of 64 atoms that repeats every 11.8 Å, with the crystal's lattice held. The interstitial and its saddles were then relaxed again in a cell of 320 atoms (22.0 Å), whose energies are given. The potential has no notion of charge. The interstitial can rest in several forms. Form A is a pair of P atoms 2.09 Å apart that share one P site. Form B, which is 0.02 eV higher, is at (0.12, 0.30, 0.30), with 1 Cd at 2.45 Å, 2 Sn at 3.14 to 3.18 Å and 2 P at 2.21 Å (1 atom of Cd has moved 1.1 Å). Form C, which is 0.03 eV higher, is at (0.08, 0.78, 0.06), with 1 Cd at 2.47 Å, 1 more Cd at 3.00 Å, 2 Sn at 3.18 to 3.53 Å and 2 P at 2.19 to 2.23 Å (1 atom of Cd has moved 1.1 Å). Form D, which is 0.12 eV higher, is a pair of P atoms 2.10 Å apart that share one P site. Energies are counted from the interstitial's lowest form. The interstitial's lowest hops are one from form D to form D, in which 2 atoms move together, by 1.59 and 1.59 Å, with its saddle at 0.31 eV; one from form A to form D, of 1.90 Å, at 0.33 eV; one from form C to form D, in which 2 atoms move together, by 1.75 and 1.48 Å, at 0.55 eV; one from form C to form D, in which 2 atoms move together, by 1.63 and 0.81 Å, at 0.60 eV; one from form B to form D, in which 2 atoms move together, by 1.94 and 0.81 Å, at 0.67 eV. Of 17 candidate hops, 8 were followed to a saddle. As the potential relaxes them, without DFT, the hops that it followed to a saddle cross the crystal in all three directions at 0.60 eV, which is at best an upper limit. That figure doesn't count as a value. Halfway along, and roughly relaxed by the potential in the smaller cell, one hop whose saddle wasn't reached lies at 0.55 eV. The search broke down there, so that is no result. Its band had its highest image at 1.94 eV when given up, which is no result either. The search was then repeated with PET-OMat as the potential. As the potential relaxes them, without DFT, the hops that it followed to a saddle cross the crystal along c at 0.50 eV, which is at best an upper limit. That figure doesn't count as a value. Halfway along, and roughly relaxed by the potential in the smaller cell, 2 hops whose saddles weren't reached lie at 0.26 eV and 0.32 eV. The search broke down there, so that is no result. Their bands had their highest images at 18.11 eV and 2.63 eV when given up, which is no result either. Every barrier, place, length and energy here, but the perfect crystal's, comes from structures that the learned potential relaxed and DFT didn't. Fixed settings of the search for hops, unless a run says otherwise: BFGS relaxes the defect's forms to 0.015 eV/Å or for 150 steps, whichever comes first. Each hop is first relaxed halfway along, in up to 5 of the roomiest ways past the atoms in between. Only hops that may bear on a barrier, and a few more, get a band, by one of those ways. Another way gets one only if its middle lies below that band's top, so a lower way can be missed. A band starts with 5 to 9 images between its ends, and has springs of 1 eV/Å² and the improved tangent. FIRE moves it to 0.3 eV/Å or for 25 steps, and then, with its top image climbing and looser limits for the others, to 0.04 eV/Å or for 80 steps. A band that passes a resting place is split there. A top image that hasn't settled is then moved on its own, by BFGS. A hop is given up if its ends relax to other places, if over 0.12 eV/Å is left on its top image, or if an atom jumps over 2.2 Å between images. In a larger cell BFGS relaxes each form and saddle to 0.01 eV/Å or for 110 steps, with a saddle kept from moving along its band. Any band still running 120 minutes into the search is stopped, and so is any relaxation at 180 minutes. Within one search, any second potential only recalculates the energies, with no atom moved, and its figures aren't given here.", "The remaining notes are on the crystal's structure and ground state.", "At its size, the gap in r²SCAN+rVV10 is typically 20 to 40% too narrow, by our tests, and can be under half the real one."]}, "run_times": {"this_calculation": ["The learned potential PET-MAD, relaxations and nudged elastic bands for an interstitial's hops, then single points of the smaller cell in PET-OMat (65 atoms, at least 8 paths, minima and saddles relaxed again with 321 atoms): 39 min on 16 vCPUs (AMD EPYC).", "The learned potential PET-OMat, relaxations and nudged elastic bands for an interstitial's hops, then single points of the smaller cell in PET-MAD (65 atoms, at least 13 paths, minima and saddles relaxed again with 321 atoms): 25 min on 16 vCPUs (AMD EPYC).", "Together these used 17 vCPU-hours."]}}